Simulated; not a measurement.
{"formula": "CaLaPt", "space_group": "P4/mmm", "property": "optical response and colour of a metal", "method": {"name": "r²SCAN", "program": "dft", "known_error": "In our tests on 21 metals, its reflectance near 633 nm missed the measured one by 4 percentage points in the median, but by 19 to 28 in copper, TiN and AuAl₂, and in an earlier test by 38 in VN."}, "notes": ["The spectrum is that of independent particles, without local fields or spin–orbit coupling. The free electrons' damping isn't calculated, but taken as 0.1 eV. The transitions between bands are smeared by 0.1 eV, and their lifetimes, which would smooth peaks and dips, are left out.", "A reflectance is a flat surface's at normal incidence, and the colour is that of its mirror reflection in daylight. They and ε are means over polarisations. The film is free-standing and has that mean ε, and the sunlight is AM1.5G. The sphere is far smaller than the wavelength, and a value for a range is a mean over photon energy. The dip is the lowest clear local minimum from 390 to 750 nm, and its place is only rough.", "r²SCAN misplaces the f levels of La, so the transitions from or to them are unreliable.", "The lowest plasmon is taken as the first energy at which ε₁ rises through zero with an ε₂ under 2, or under 5 if that zero is sharp. The strongest peak of energy loss can lie far higher. Over 8 eV ε₁ often grazes zero, so the plasmon can be many eV wide, and another zero could have counted. Its energy hasn't been tested against measurement."], "values": {"unscreened_plasma_energy_of_free_electrons_eV": 3.67, "least_unscreened_plasma_energy_over_polarisations_eV": 2.69, "polarisation_of_plasmon_and_onset": "across c", "lowest_plasmon_eV": 10.93, "interband_onset_eV": null, "reflectance_percent": {"450 nm": 35, "550 nm": 64, "633 nm": 62, "650 nm": 62}, "permittivity_at_633_nm": {"ε1": -7.5, "ε2": 13}, "dip_in_reflectance": {"wavelength_nm": 410, "reflectance_percent": 27}, "interband_ε2": {"0.5 eV": 14, "0.75 eV": 24, "1 eV": 26, "1.25 eV": 28, "1.5 eV": 27, "2 eV": 13, "3 eV": 5.5, "5 eV": 5.8}, "plasmonic_quality_−ε1/ε2_at_633_nm": 0.57, "colour_CIELAB": {"L*": 83, "a*": -9, "b*": 25, "C*": 26}, "sunlight_absorbed_by_an_opaque_piece_percent": 43, "daylight_through_a_10_nm_film_percent": 42, "width_of_hyperbolic_range_eV": 0.0, "absorption_of_a_small_sphere_in_water_um2_per_um3": {"400 to 700 nm": 34, "700 to 1350 nm": 5.3}, "mean_interband_ε2_from_800_to_2500_nm": 25}, "structure": {"cell": {"a": 4.133, "c": 5.846}, "sites": [["Ca", "1a", 0, 0, 0], ["La", "1d", 0.5, 0.5, 0.5], ["Pt", "1b", 0, 0, 0.5]], "relaxed_in": "r²SCAN", "starting_structure": "a calculated one from the Alexandria database"}, "ground_state": {"method": "r²SCAN", "program": "dft", "energy_above_hull_meV_per_atom": 8, "magnetic_order": "none"}, "notes_on_the_results": {"notes": ["The free electrons' plasma energy is 3.67 eV (4.1 across c and 2.7 along c). The plasmon is given for light polarised across c, where the crystal conducts best. That polarisation's ε₁ first rises through zero at 0.69 eV, but with an ε₂ of 17 that is too damped to count as a plasmon. The lowest zero that is sharp, or has little loss, is the plasmon at 10.93 eV. By axis, the lowest plasmons are: none under 8 eV (a zero at 0.69 eV is too damped) across c and 2.99 eV (a zero at 0.42 eV is too damped) along c.", "Up to 8 eV, the mean ε₂ of the transitions between bands has local peaks of 29 at 1.3 eV and 8.8 at 3.4 eV. For light polarised across c, the ε₂ of the transitions between bands is already over 1 at 0.3 eV, the lowest energy that is looked at, so no onset is given. A clear window, in which it stays under 1 just above the plasmon, is looked for only where the plasmon lies under 5 eV.", "At 633 nm, depending on the polarisation, it reflects 59% across c and 67% along c, a contrast of 8 points.", "Between 0.5 and 5 eV, a small sphere of it in water absorbs with its most prominent peak at 2.57 eV, where its cross-section for each volume is 68 μm² per μm³ and ε is −3.3 + 2.4i for the polarisation that absorbs most. By 5 eV that cross-section has risen further, to 87. The sphere's plasmon needs ε₁ near −3.5 and a small ε₂.", "From 3.80 eV to 5.02 eV, ε₁ is negative for one polarisation and positive for another, and that is the widest of several such stretches. But to count as hyperbolic it has to be larger in size than ε₂ in both, and no such range is 0.05 eV wide. Within that stretch it comes nearest at 4.28 eV, where ε is −4.0 + 7.0i across c and 2.5 + 3.1i along c."]}, "run_times": {"this_property": ["r²SCAN single point with independent-particle optics (3 atoms, 576 k-points, 50 empty bands): 2.4 min on 4 vCPUs (AMD EPYC)."]}}